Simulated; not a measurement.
{"formula": "YRh4Sn3", "space_group": "R-3m", "property": "optical response and colour of a metal", "method": {"name": "r²SCAN", "program": "dft", "known_error": "In our tests on 21 metals, its reflectance near 633 nm missed the measured one by 4 percentage points in the median, but by 19 to 28 in copper, TiN and AuAl₂, and in an earlier test by 38 in VN."}, "notes": ["The spectrum is that of independent particles, without local fields or spin–orbit coupling. The free electrons' damping isn't calculated, but taken as 0.1 eV. The transitions between bands are smeared by 0.1 eV, and their lifetimes, which would smooth peaks and dips, are left out.", "A reflectance is a flat surface's at normal incidence, and the colour is that of its mirror reflection in daylight. They and ε are means over polarisations. The film is free-standing and has that mean ε, and the sunlight is AM1.5G. The sphere is far smaller than the wavelength, and a value for a range is a mean over photon energy.", "The lowest plasmon is taken as the first energy at which ε₁ rises through zero with an ε₂ under 2, or under 5 if that zero is sharp. The strongest peak of energy loss can lie far higher. Over 8 eV ε₁ often grazes zero, so the plasmon can be many eV wide, and another zero could have counted. Its energy hasn't been tested against measurement."], "values": {"unscreened_plasma_energy_of_free_electrons_eV": 4.22, "least_unscreened_plasma_energy_over_polarisations_eV": 3.24, "polarisation_of_plasmon_and_onset": "across c", "lowest_plasmon_eV": 17.25, "interband_onset_eV": null, "reflectance_percent": {"450 nm": 46, "550 nm": 44, "633 nm": 44, "650 nm": 45}, "permittivity_at_633_nm": {"ε1": 3.0, "ε2": 14}, "interband_ε2": {"0.5 eV": 82, "0.75 eV": 37, "1 eV": 20, "1.25 eV": 19, "1.5 eV": 14, "2 eV": 14, "3 eV": 11, "5 eV": 8.5}, "colour_CIELAB": {"L*": 73, "a*": -1, "b*": -1, "C*": 2}, "sunlight_absorbed_by_an_opaque_piece_percent": 46, "daylight_through_a_10_nm_film_percent": 30, "width_of_hyperbolic_range_eV": 0.0, "absorption_of_a_small_sphere_in_water_um2_per_um3": {"400 to 700 nm": 17, "700 to 1350 nm": 7.9}, "mean_interband_ε2_from_800_to_2500_nm": 31}, "structure": {"cell": {"a": 4.548, "c": 23.962}, "sites": [["Y", "3a", 0, 0, 0], ["Rh", "6c", 0, 0, 0.1307], ["Rh", "6c", 0, 0, 0.3939], ["Sn", "3b", 0, 0, 0.5], ["Sn", "6c", 0, 0, 0.2542]], "relaxed_in": "r²SCAN", "starting_structure": "a calculated one from the Alexandria database"}, "ground_state": {"method": "r²SCAN", "program": "dft", "energy_above_hull_meV_per_atom": 73, "magnetic_order": "none"}, "notes_on_the_results": {"notes": ["The free electrons' plasma energy is 4.22 eV (4.6 across c and 3.2 along c). The plasmon is given for light polarised across c, where the crystal conducts best. That polarisation's ε₁ first rises through zero at 1.74 eV, but with an ε₂ of 13 that is too damped to count as a plasmon. The lowest zero that is sharp, or has little loss, is the plasmon at 17.25 eV.", "Up to 8 eV, the mean ε₂ of the transitions between bands has a local peak of 11 at 6.6 eV. For light polarised across c, the ε₂ of the transitions between bands is already over 1 at 0.3 eV, the lowest energy that is looked at, so no onset is given. A clear window, in which it stays under 1 just above the plasmon, is looked for only where the plasmon lies under 5 eV.", "At 633 nm, depending on the polarisation, it reflects 42% across c and 48% along c, a contrast of 6 points.", "The absorption of a small sphere of it in water has no strong, clear peak between 0.5 and 5 eV, but rises to 48 μm² per μm³ by 5 eV. The sphere's plasmon needs ε₁ near −3.5 and a small ε₂.", "From 5.80 eV to 6.55 eV, ε₁ is negative for one polarisation and positive for another, and that is the widest of several such stretches. But to count as hyperbolic it has to be larger in size than ε₂ in both, and no such range is 0.05 eV wide. Within that stretch it comes nearest at 6.36 eV, where ε is 2.4 + 10i across c and −2.0 + 8.7i along c."]}, "run_times": {"this_property": ["r²SCAN single point with independent-particle optics (8 atoms, 500 k-points, 130 bands, k·p interpolation between the k-points): 97 s on 4 vCPUs (AMD EPYC)."]}}